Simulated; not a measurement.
{"formula": "RbGeTaS5", "space_group": "P-1", "property": "orbital make-up of the electronic states", "method": {"name": "r²SCAN+rVV10, with Löwdin's projections of the states", "program": "our DFT code", "known_error": "In our tests on 61 crystals, our DFT code and VASP agreed within 0.05 eV on a centre and 1 point on a share nine times in ten, but another choice of orbitals often changes a share by 10 to 60% of itself, and typically moves a centre by 0.1 eV, or by 0.3 for an early metal's d and 0.7 for a metal's p."}, "notes": ["Our DFT code projects the states on free atoms' orbitals, made orthogonal by Löwdin's method, and our own script averages over energy, so counts and shares are approximate.", "A shell's centre is the mean energy of the middle 80% of its filled states, over all its element's atoms, and its marks are the means around their 10% and 90% points. Its count includes its share of the bonds, so a formally empty shell has one too.", "Energies are from the valence-band top, and states are counted down to −17 eV. A shell may have gaps between its marks, so its centre is a mean and needn't be a level. Weight in a distant band can pull a mark far out, and the centre too.", "The shares of the highest filled and the lowest empty state are means over any states that are degenerate with them. Those within 0.3 eV can differ, since a flatter band nearby can outweigh that state.", "The rest of the states lies in shells that aren't named, such as most elements' outer s, or in no orbital, as between the atoms. Most metals' empty p shells aren't projected on, so their neighbours' counts and shares take in part of that weight.", "These states are calculated without spin–orbit coupling, which would split Rb 4p and Ta 5d.", "The remaining notes are on the crystal's structure and ground state.", "The gap in r²SCAN+rVV10 is typically 20 to 30% too narrow, by our tests."], "structure": {"cell": {"a": 6.993, "b": 6.99, "c": 8.945, "alpha": 70.93, "beta": 78.67, "gamma": 74.96}, "sites": [["Rb", "2i", 0.0827, 0.3735, 0.3144], ["Ge", "2i", 0.4798, 0.7071, 0.3781], ["Ta", "2i", 0.2597, 0.9714, 0.9949], ["S", "2i", 0.0646, 0.7636, 0.9692], ["S", "2i", 0.1925, 0.8791, 0.2946], ["S", "2i", 0.2743, 0.1292, 0.7009], ["S", "2i", 0.4302, 0.2506, 0.0004], ["S", "2i", 0.4343, 0.6156, 0.647]], "relaxed_in": "r²SCAN+rVV10", "starting_structure": "a calculated one from the Materials Project"}, "values": {"filled_shells": {"Rb 4p": {"electrons_per_atom": 6.0, "centre_eV": -9.88, "lower_mark_eV": -10.0, "upper_mark_eV": -9.8}, "Ge 4s": {"electrons_per_atom": 1.2, "centre_eV": -9.59, "lower_mark_eV": -14.4, "upper_mark_eV": -5.5}, "Ge 4p": {"electrons_per_atom": 2.2, "centre_eV": null, "lower_mark_eV": null, "upper_mark_eV": -1.9}, "Ta 5d": {"electrons_per_atom": 3.5, "centre_eV": null, "lower_mark_eV": null, "upper_mark_eV": -1.1}, "S 3p": {"electrons_per_atom": 4.6, "centre_eV": -2.04, "lower_mark_eV": -4.6, "upper_mark_eV": -0.3}}, "shares_within_0.3_eV_of_the_valence_band_top_percent": {"S 3p": 94, "Ta 5d": 2, "Ge 4p": 1, "the rest": 2}, "shares_within_0.3_eV_of_the_conduction_band_bottom_percent": {"Ta 5d": 70, "S 3p": 20, "the rest": 10}, "shares_of_the_highest_filled_state_percent": {"S 3p": 95, "Ta 5d": 1, "Ge 4p": 1, "the rest": 3}, "shares_of_the_lowest_empty_state_percent": {"Ta 5d": 74, "S 3p": 16, "the rest": 9}}, "ground_state": {"method": "r²SCAN+rVV10", "program": "our DFT code", "energy_above_hull_meV_per_atom": 0, "magnetic_order": "none"}, "notes_on_the_results": {"notes": ["Part of Ge 4p lies far down, among the s bands, which pull its lower mark down to −12.5 eV, and can pull its centre too, which comes out at −6.15 eV, so neither is given as a value.", "Part of Ta 5d lies far down, among the s bands, which pull its lower mark down to −9.8 eV, and can pull its centre too, which comes out at −3.28 eV, so neither is given as a value.", "The highest energy at which Rb 4p holds most of the states is −9.78 eV, and the next band begins 2.05 eV above that."]}, "run_times": {"this_property": ["Our DFT code, r²SCAN+rVV10 single point with density of states (16 atoms, 48 k-points, 567-point k-mesh for the density of states): 57 s on 16 vCPUs (AMD EPYC)."]}}